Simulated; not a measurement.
{"property": "adsorption energy", "adsorbate": "SiH2", "adsorbate_name": "silylene", "adsorbate_formula": "H2Si", "surface": "bare CoSi₂(111), ending in a Si–Co–Si trilayer", "series": ["Adsorption of SiHx on bare CoSi₂(111), ending in a Si–Co–Si trilayer, changing the number of H", "Adsorption of SiH2 on bare silicides and aluminides, changing the compound"], "definition": "The energy of the slab with one adsorbate, less those of the relaxed clean slab and the free adsorbate, so that a negative one means binding. It has no zero-point, thermal or spin–orbit term.", "method": "Plane-wave PAW DFT, with a dipole correction and Gaussian smearing of 0.2 eV, extrapolated to none. r²SCAN+rVV10 relaxed the slabs at a cutoff of 570 eV with a shifted 3×3 mesh. rev-vdW-DF2, vdW-DF2 and RPBE each relaxed the lowest structure and its references again, with no search of its own (so a looser form may be lower in it) and with the slab scaled to its own lattice, at 510 eV (570 for vdW-DF2). The free adsorbate is in a box, at Γ with 0.01 eV of smearing. The DFT code's cutoffs are the middle of a smooth edge, and its single points have its search for lower electronic states. The slab's runs have no spin.", "slab": "The slab was cut from the bulk crystal, with 3 Si–Co–Si trilayers. The lowest is held at the bulk's places. Its cell has 54 Si and 27 Co, and one adsorbate on one side, which is 0.91 per nm².", "search": "The learned potential PET-MAD with D3 and another learned potential proposed poses from 208 starts and 24 further moves. DFT took a few steps in 10 trials, and went on to relax 5. The search was for the whole molecule, and didn't look for its reactions, whose products may lie much lower. Starts were put in contact, so a barrier may lie between the gas and a structure here.", "known_errors": "This sort of face wasn't checked against measurements. On others r²SCAN+rVV10 mostly bound small adsorbates too strongly, with mean errors of 23% for atoms, radicals and CO on bare metals, 31% for other molecules there and 41% on bare conducting compounds. Against the RPA on its own structures, on Cu, Ru, Mo and TiN, r²SCAN+rVV10 bound molecules more strongly by 0.42 eV on average (44%, in 38 cases), and atoms and radicals by 0.45 eV (12%, in 17). rev-vdW-DF2 did so by 21% and 13%. In 70 random cases, two searches that were at least as thorough as this one differed by over 0.05 eV in five (by up to 1.2 eV, or about 50%), and in a sixth only one of them found a minimum with the molecule whole. So a lower structure is missed in a few per cent or more. In 25 cases, 1.3 to 2 times the area moved the energy by 0.02 eV on average (1%), and 0.19 at most. On ten metallic faces two more held layers moved CO's and O's energies by 0.06 eV on average (2%), and by 0.13 at most.", "adsorption_energy_eV": {"r²SCAN+rVV10": -3.94, "rev-vdW-DF2": -3.48, "vdW-DF2": -2.6, "RPBE": -3.08}, "agreement": "The 4 functionals agree on the sign. They span 1.34 eV, or 34% of r²SCAN+rVV10's value.", "in_r²SCAN+rVV10": {"geometry": {"about": "A bond here is a distance within 0.4 Å of the sum of two covalent radii, or 0.3 Å with H.", "binding": "Its Si is bonded to 1 Co and 1 Si of the surface.", "bonds_to_the_surface": {"adsorbate Si (which had bonds to 2 H) to surface Co": {"ang": [2.26], "bond_index_ICOBI": [0.36]}, "adsorbate Si (which had bonds to 2 H) to surface Si": {"ang": [2.37], "bond_index_ICOBI": [0.8]}}, "height_of_its_lowest_Si_over_the_outermost_Si_ang": 1.61, "its_most_changed_bonds_free_and_adsorbed_ang": {"Si–H": [[1.523, 1.486], [1.523, 1.487]]}, "angles_free_and_adsorbed_deg": {"at its bonded Si": [[90.8], [108.0]]}, "largest_move_in_the_slab_but_for_H_ang": {"Co": 0.11}, "shortest_distance_to_its_periodic_images_ang": 8.99}, "parts_of_the_energy_eV": {"straining_the_slab": 0.08, "straining_the_adsorbate": 0.2, "joining_the_two_in_those_shapes": -4.22}, "rVV10's_term_within_the_whole_eV": -0.2, "bader_charges_e": {"net_on_the_adsorbate's_atoms": 0.2, "at_its_closest_bonds_before_and_after": {"surface Co": [-1.02, -1.08], "adsorbate Si (which had bonds to 2 H)": [1.39, 1.55], "surface Si": [0.41, 0.34]}}, "dipole_of_the_free_adsorbate_debye": 0.19, "work_function_clean_and_covered_eV": [5.33, 5.12], "d_band_centre_of_the_clean_site_from_the_fermi_level_eV": {"Co": -1.28}, "vibrations": {"about": "Harmonic and unscaled. The slab is fixed but for atoms bonded to the adsorbate (unless 6.5 or more times as heavy as their partner), so some modes are partly the slab's. The zero-point change is with all of it fixed. The adsorbed list has only modes with over 12% of their kinetic energy on the adsorbate. Modes against the surface are rough, and those under 100 cm⁻¹ aren't listed.", "free_per_cm": [2041, 2038, 1010], "adsorbed_per_cm": [2197, 2184, 945, 555, 512, 461, 427, 321, 309, 170, 133], "change_of_zero_point_energy_on_adsorption_eV": 0.14}, "other_relaxed_structures": [{"binding": "Its Si is bonded to 1 Co and 2 Si of the surface, in a hollow with no atom of the next layer beneath it.", "closest_bonds": ["adsorbate Si (which had bonds to 2 H) to surface Co, 2.26 Å", "adsorbate Si (which had bonds to 2 H) to surface Si, 2.49 Å"], "energy_from_the_same_zero_eV": -3.93}, {"binding": "It is split into SiH (bonded to the surface's Co and Si) and H (bonded to the surface's Si). Within the adsorbate 1 Si–H bond opened. Within the slab 3 Si–Si and 2 Co–Si bonds opened and 2 Si–Si bonds formed.", "energy_from_the_same_zero_eV": -3.88}], "structure": {"about": "In Å, from the slab's nearest atom, with z along the outward normal.", "cell_ang": [[11.259, 0.0, 0.0], [-5.629, 9.75, 0.0], [0.0, 0.0, 25.0]], "adsorbate": ["Si -0.66 0.03 2.16", "H -1.57 1.02 2.80", "H 0.07 -0.69 3.24"], "nearest_atoms_of_the_slab": ["Co 0.00 0.00 0.00", "Si -1.96 -1.16 0.58", "Si -0.02 2.18 0.59", "Si 1.88 -1.13 0.55", "Si -3.81 2.16 0.51", "Si -1.89 1.04 -0.89", "Co -1.90 3.22 -0.09", "Si -0.04 -2.17 -0.88", "Co -3.78 -0.03 -0.13", "Si 1.84 1.06 -0.90"]}}, "as_the_other_functionals_relaxed_it": {"rev-vdW-DF2": {"lattice_longer_by_percent": 0.8, "bond_from_its_Si_to_Co_ang": 2.27}, "vdW-DF2": {"lattice_longer_by_percent": 3.1, "bond_from_its_Si_to_Co_ang": 2.33}, "RPBE": {"lattice_longer_by_percent": 1.6, "bond_from_its_Si_to_Co_ang": 2.29}}, "orbital_levels_from_the_vacuum_eV": {"about": "An empty level within 1.2 eV of the vacuum is left out.", "r²SCAN+rVV10": {"free_adsorbate": {"highest_filled": -6.02, "lowest_empty": -3.78}}}, "runs_below": "They are those on the slab with its adsorbate, and any that ran out of memory. The references' had like inputs, and are left out with their warnings. The first steps were stopped after six on purpose, which the DFT code can call a failure.", "run_times": ["relaxations with a learned potential, and not DFT (84 atoms): 21 s on one shared H100.", "search for poses with the learned potential PET-MAD-S 1.6.0 and D3 (84 atoms): 926 s on 16 vCPUs (AMD EPYC).", "r²SCAN+rVV10 first steps from several poses in the DFT code, 3 runs (84 atoms): 331 to 1,155 s each on 8 vCPUs (AMD EPYC).", "r²SCAN+rVV10 relaxation, 3 runs (84 atoms): 264 to 404 s each on 8 vCPUs (AMD EPYC, Intel Xeon).", "r²SCAN+rVV10 forces at displaced structures, for vibrations, in the DFT code (84 atoms): 2,153 s on 8 vCPUs (AMD EPYC).", "r²SCAN+rVV10 single point, 3 runs (84 atoms): 158 to 698 s each on 8 vCPUs (AMD EPYC).", "rev-vdW-DF2 relaxation (84 atoms): 202 s on 8 vCPUs (AMD EPYC).", "rev-vdW-DF2 single point (84 atoms): 79 s on 8 vCPUs (AMD EPYC).", "vdW-DF2 relaxation (84 atoms): 327 s on 8 vCPUs (Intel Xeon).", "vdW-DF2 single point (84 atoms): 258 s on 8 vCPUs (Intel Xeon).", "RPBE relaxation (84 atoms): 233 s on 8 vCPUs (Intel Xeon).", "RPBE single point (84 atoms): 67 s on 8 vCPUs (AMD EPYC)."]}